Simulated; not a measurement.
{"formula": "Ca2As2O7", "space_group": "C2/m", "property": "point defect", "of": {"defect": "Ca vacancy"}, "method": {"name": "r²SCAN supercell at one k-point, searched from several starting structures in PBEsol, corrected for its size, and set against HSE06's band edges", "program": "VASP 6.6.1, with our DFT code for the band edges and the permittivity, and pydefect 0.10.1 for the correction", "known_error": "This sort of defect wasn't checked systematically, but donors' levels deeper than 0.1 eV were 0.4 eV from measured ones on average, and anion vacancies' 0.6 eV; formation energies were 0.5 eV off for Schottky and Frenkel pairs, nearly all in halides, and a like calculation of neutral oxygen vacancies was 0.8 eV off."}, "notes": ["Only the nearest neighbours are listed, so longer bonds may be left out.", "The remaining notes are on the crystal's structure and ground state.", "A real form can lie above another if it is made at high pressure or temperature. DFT can also misrank two forms, as r²SCAN puts rutile above anatase, and hcp Co above bcc.", "The gap in r²SCAN is typically 20 to 30% too narrow, by our tests."], "caution": "Some of these results are doubtful; see the notes after them.", "values": {"stable_charges": null, "transition_levels": null, "formation_energy_with_fermi_level_at_valence_band_top_eV": null, "formation_energy_with_fermi_level_in_mid_gap_eV": null}, "structure": {"cell": {"a": 7.064, "b": 9.321, "c": 4.909, "beta": 101.5}, "sites": [["Ca", "4g", 0, 0.3067, 0], ["As", "4i", 0.226, 0, 0.4092], ["O", "2c", 0, 0, 0.5], ["O", "4i", 0.381, 0, 0.7135], ["O", "8j", 0.2341, 0.1494, 0.2237]], "relaxed_in": "r²SCAN", "starting_structure": "a calculated one from the Materials Project"}, "ground_state": {"method": "r²SCAN", "program": "our DFT code", "energy_above_hull_meV_per_atom": 9, "magnetic_order": "none"}, "notes_on_the_results": {"notes": ["The perfect crystal gains by a distortion that a defect or a carrier set off in another calculation, so it is probably unstable at 0 K, and these numbers are for the undistorted form.", "Charges from +2 to −2 were calculated, in a supercell of 66 atoms whose images lie 9.8 Å apart. There, at one mean-value k-point, away from Γ, VASP relaxed 21 defect structures with PBEsol, and then, with r²SCAN, the best at each charge that the defect held. A relaxation stops, often at its first step in the second functional, once it is predicted to gain under 4 meV more in the first or 8 meV in the second, and that gain is counted. One that runs out of steps may have up to 50 meV left. The size correction (after Kumagai and Oba) uses a static permittivity taken as 8 to 44 by axis. In our DFT code's perturbation theory with r²SCAN a polar vibration is imaginary, at 59i cm⁻¹, so the crystal has no static permittivity of its own, and that vibration is taken as real and very soft.", "The band edges are HSE06's, by our DFT code, 5.7 eV apart. Aligned by the mean electrostatic potential, HSE06's valence-band top lies 0.82 eV below r²SCAN's, and its conduction-band bottom 0.44 eV above r²SCAN's, whose gap is 4.44 eV with the supercell's settings. Unless it is said below, a deep level stays put while those edges move, so its depth changes by that edge's shift.", "The defect's levels aren't settled, since at a charge of +1 and −2 the whole cell rearranged. Started from the same rearrangement, the perfect supercell gains nothing that matters in PBEsol, so the rearrangement is the defect's own, and reaches too far for this cell.", "The study goes on without counting those runs of the defect, so none of the numbers below is settled. That leaves no calculated state at a charge of +1 and −2, though one there may be stable. It may lie far lower, so any formation energy below may be far too high, and any charge beyond those that were calculated is a guess. The states that are counted give no level in the gap.", "At a charge of 0, one O atom nearby moves 1.3 Å, and then has 1 O at 1.49 Å, while 3 other O atoms move 0.7 to 0.9 Å.", "Formation energy, not settled: 5.23 eV with the Fermi level in mid-gap (5.23 eV at the valence-band top and 5.23 eV at the conduction-band bottom), under the conditions of growth that favour the defect most, with a chemical potential, counted from the element at 0 K, of −6.44 eV for Ca, in equilibrium with O₂ gas at 1000 K and 1 bar and solid CaAs₂O₆ from the Materials Project. Under the conditions that favour it least, it costs 0.77 eV more.", "At a charge of +2, +1, 0 and −2 at least one starting structure didn't settle, or rearranged the whole cell, and is left out. At a charge of 0 or above, the vacancy's holes can bond the anions around it in many ways. So further starting structures brought those anions together, or moved one towards the empty site. The most promising new structures, if any, were also relaxed in r²SCAN, and count where it finds them clearly lower. A still lower one isn't ruled out.", "These further numbers aren't settled. States at a charge of +1 and −2 aren't counted, since the whole cell rearranged. If they are counted, then by r²SCAN's own states, at +1, 0 and −2, (+1/−2) lies 1.21 eV above the valence-band top. The formation energy in mid-gap is then 1.88 eV, under the conditions of growth that favour the defect most.", "The remaining notes are on the crystal's structure and ground state.", "The crystal lies 9 meV per atom above another structure of this formula, one built by analogy with a form of Ca₂V₂O₇, in space group P-1."]}, "run_times": {"this_property": ["Our DFT code, r²SCAN single point (11 atoms, 60 k-points): 5 s on 4 vCPUs (AMD EPYC).", "Our DFT code, HSE06 single point (11 atoms, 36 k-points): 21 s on 16 vCPUs (AMD EPYC).", "Our DFT code, r²SCAN single point with band energies (11 atoms, 135 k-points, bands at 4 k-points): 11 s on 4 vCPUs (AMD EPYC).", "Our DFT code, r²SCAN DFPT Γ-point phonons, permittivity and Born charges with their ground state (11 atoms, 60 k-points, further k-points of its own for the field's response): 19 s on 16 vCPUs (AMD EPYC).", "pydefect, finite-size charge corrections, 13 runs: 2 to 4 s each on 4 vCPUs, summing to 32 s.", "Its runs, timed or not, include those on the perfect crystal, and any on an element, but not those behind its hull of competing phases."]}}